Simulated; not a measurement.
{"fragment": "Al(CH3CH(CH2)CH3)3I", "formula": "AlC12H27I", "abbreviations": {"CH3CH(CH2)CH3": "isobutyl, C4H9"}, "face": "Al₃Sc(111)", "about": "Part of a network of reactions for the thermal atomic layer deposition of Al3Sc on itself. The slab was cut from the crystal at rev-vdW-DF2's lattice (a = 4.094 Å), and is 7.3 Å thick, with its lowest 50% of atoms held and Al and Sc outermost. In rev-vdW-DF2 it had the lowest surface energy of 9 endings of 5 low-index faces that aren't polar, each in its smallest cell, at chemical potentials midway between those of the film's equilibria with its two neighbouring solids. In rev-vdW-DF2's tests of this slab with Cl, CO and an adatom, a finer k-mesh than the energies' moved an energy of adsorption by up to 0.03 eV (2.3%), a wider cell (where the site was the same) by 0.04 eV (2.8%), and more held layers by 0.11 eV (7.6%), where the percentages are of those energies' mean size.", "method": "Plane-wave PAW DFT. rev-vdW-DF2 made the structures and vibrations, from starts that learned potentials proposed, and r²SCAN+rVV10, optB88-vdW and RPBE are single points on those structures. optB88-vdW is close kin to rev-vdW-DF2, so their agreement shows little, and RPBE has no dispersion, so it binds large fragments too weakly. A star marks what is adsorbed. Each fragment is alone in its cell on a clean face, where a film that grows is crowded and rough. Energies are electronic, with no zero-point energy unless they say so. The slab is Al84Sc28, with its lowest 56 atoms held, in a cell of 2.03 nm² by 30 Å, with a dipole correction. Its k-mesh is 2×2 shifted for structures and 2×2 shifted for energies, which are extrapolated from a Gaussian smearing of 0.2 eV. Each energy had a search for lower electronic states. rev-vdW-DF2's also tested for a magnet, and the other methods have spin only where it found one. Free molecules and solids were relaxed in rev-vdW-DF2 too, in cells and meshes of their own, and each method has one cutoff for them and the slab. Atoms count as bonded within 1.22 times the sum of their covalent radii plus 0.1 Å, and hollows of different stacking aren't told apart. Wavenumbers are with the slab held still, so by the reduced mass the stretch of a bond to one of its atoms is too low, by up to about half where that atom is much the lighter.", "search": "The learned potential PET-MAD relaxed 112 starts, which were made by docking it at random sites. It then tried 96 changes to the lowest. Another learned potential relaxed 144 more starts. DFT relaxed 4 of the proposed structures.", "known_errors": ["Against 9 binding energies of H, O and small molecules on Ru, Rh and Ir, derived from measurements, the mean absolute error was 0.33 eV (29% of the mean size) in rev-vdW-DF2, 0.49 (43%) in r²SCAN+rVV10, 0.33 (29%) in optB88-vdW and 0.29 (25%) in RPBE. In rev-vdW-DF2, all of them were too strong. RPBE's error is mostly that of NH₃ and two alkanes, which it binds too weakly or not at all. In rev-vdW-DF2, 7 differences between them of over 0.2 eV (0.61 on average) were 25% off, and 100% had the right sign. So rev-vdW-DF2 missed our pass mark (0.2 eV and 25%, with differences under 50% off and 85% right in sign). Trends between faces are barely tested. No measured case had a halogen, a precursor or a large ligand, or was on Mo or a compound.", "In all 26 whole reactions that were checked against tabulated enthalpies (of metal halides, carbonyls and RuO₄), all four methods put the way from the gaseous precursor to the film too far uphill, by a mean 1.6 to 1.9 eV a molecule (47% to 57% of the mean size). Their spread doesn't show this error, and how it's shared among the steps is unknown.", "A random 75 early fragments were searched again, about three times as hard and from another seed. In rev-vdW-DF2 that found a state over 0.1 eV lower (3% of a mean formation energy) in 6 of them, by at most 0.8 eV. The larger ones among them had had about 50 to 65 starts on PET-MAD, where later ones have 112."], "first_starts_that_became_something_else_on_PET-MAD": {"Al(CH3CH(CH2)CH3)3* + I*": 45, "Al(CH3CH(CH2)CH3)2* + CH3CH(CH2)CH3* + I*": 2}, "formation_energy_eV": {"reaction": "Al(solid) + 12 CH4(g) + HI(g) → Al(CH3CH(CH2)CH3)3I* + 11 H2(g)", "rev-vdW-DF2": 4.71, "r²SCAN+rVV10": 5.61, "optB88-vdW": 4.25, "RPBE": 8.71, "range": "4.46 eV, 77% of their mean size (1.36 eV without RPBE)", "signs": "agree"}, "in_rev-vdW-DF2": {"bonded": "C to 1 Sc; H to 1 Sc; I to 1 Al and 1 Sc", "bonds_to_the_slab_Å": {"C15–Sc(s)": [2.74], "H16–Sc(s)": [2.24], "I41–Sc(s)": [2.99], "I41–Al(s)": [2.99]}, "own_bonds_Å": {"Al1–C2": 1.99, "C2–C5": 1.54, "C5–C7": 1.53, "C5–C11": 1.53, "Al1–C15": 2.03, "C15–C18": 1.54, "C18–C20": 1.53, "C18–C24": 1.53, "Al1–C28": 2.0, "C28–C31": 1.53, "C31–C33": 1.53, "C31–C37": 1.53, "Al1–I41": 3.08}, "bader_charge_e": -0.85, "bader_charges_e": {"Al1": 2.2, "C2": -0.67, "C5": 0.09, "C7": 0.03, "C11": 0.02, "C15": -0.68, "C18": 0.08, "C20": 0.02, "C24": 0.02, "C28": -0.66, "C31": 0.09, "C33": 0.02, "C37": 0.01, "I41": -0.65}, "work_function_eV": {"clean": 4.43, "with_it": 4.36}, "d_band_centre_of_the_bonded_atoms_when_clean_eV": 1.96, "largest_move_of_a_slab_atom_Å": 0.16, "wavenumbers_cm-1": "27 31 34 44 49 52 60 64 69 73 82 84 91 98 106 130 135 149 176 193 230 242 247 254 263 278 281 304 350 366 373 374 398 409 419 455 548 595 611 634 674 772 801 806 825 879 894 896 911 929 932 934 938 940 943 967 991 996 1052 1057 1116 1144 1148 1156 1157 1161 1168 1190 1192 1282 1294 1296 1301 1304 1308 1315 1344 1348 1358 1363 1367 1378 1388 1412 1413 1424 1429 1430 1435 1438 1444 1445 1448 1450 1452 1454 2693 2784 2800 2812 2830 2849 2860 2884 2897 2909 2918 2923 2925 2925 2930 2941 2969 2979 2983 2984 2987 2990 2993 2995 2995 3000 3004", "poses_and_their_eV_above_it_on_the_structures_mesh": [["C to 1 Sc; H to 1 Sc; I to 1 Al and 1 Sc", 0.0], ["C to 1 Sc; H to 1 Sc (×2); I to 1 Sc", 0.04], ["C to 1 Sc; I to 1 Al and 1 Sc", 0.06]], "structure_Å": "Al1 0.00 0.00 3.85; C2 -0.42 -1.06 5.47; H3 0.48 -1.05 6.12; H4 -1.16 -0.44 6.02; C5 -0.96 -2.50 5.40; H6 -0.16 -3.14 4.98; C7 -1.31 -3.05 6.79; H8 -0.44 -2.99 7.46; H9 -1.64 -4.09 6.74; H10 -2.12 -2.45 7.24; C11 -2.17 -2.63 4.47; H12 -2.51 -3.68 4.40; H13 -1.95 -2.30 3.44; H14 -3.02 -2.03 4.83; C15 -1.49 0.69 2.66; H16 -0.88 1.31 1.95; H17 -2.00 -0.15 2.13; C18 -2.54 1.62 3.31; H19 -3.10 2.13 2.50; C20 -3.57 0.85 4.14; H21 -4.35 1.53 4.51; H22 -4.06 0.07 3.53; H23 -3.10 0.36 5.00; C24 -1.87 2.72 4.13; H25 -1.33 2.31 5.00; H26 -2.61 3.44 4.52; H27 -1.14 3.29 3.52; C28 1.51 1.30 3.76; H29 1.21 2.03 2.98; H30 1.47 1.88 4.71; C31 2.97 0.89 3.51; H32 2.99 0.22 2.62; C33 3.56 0.11 4.68; H34 3.56 0.72 5.60; H35 4.59 -0.21 4.48; H36 2.97 -0.80 4.90; C37 3.84 2.10 3.17; H38 4.87 1.81 2.91; H39 3.88 2.81 4.02; H40 3.39 2.67 2.33; I41 1.24 -2.44 2.43; Sc(s) -1.64 0.74 -0.08; Sc(s) 2.72 -3.05 -0.09; Al(s) 0.55 -1.05 -0.13"}, "run_times": ["a search for a fragment's poses with the learned potential PET-MAD (153 atoms): 2,529 s on 16 vCPUs (Intel Xeon).", "relaxations with a learned potential, and not DFT (153 atoms): 48 s on one shared H100.", "rev-vdW-DF2 relaxation of a slab, 5 runs (112 to 153 atoms): 53 to 880 s each on 16 vCPUs (AMD EPYC, Intel Xeon).", "rev-vdW-DF2 single point on a slab, with a search for lower electronic states, 3 runs (112 to 153 atoms): 43 to 381 s each on 16 vCPUs (AMD EPYC).", "r²SCAN+rVV10 single point on a slab, with a search for lower electronic states, 2 runs (112 to 153 atoms): 199 to 227 s each on 16 vCPUs (AMD EPYC, Intel Xeon).", "optB88-vdW single point on a slab, with a search for lower electronic states, 2 runs (112 to 153 atoms): 55 to 56 s each on 16 vCPUs (AMD EPYC).", "RPBE single point on a slab, with a search for lower electronic states, 2 runs (112 to 153 atoms): 41 to 46 s each on 16 vCPUs (AMD EPYC).", "rev-vdW-DF2 force constants of an adsorbate by finite differences in the DFT code, 7 runs (153 atoms): 807 to 3,545 s each on 16 vCPUs (AMD EPYC, Intel Xeon)."]}